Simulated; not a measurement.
{"formula": "La6ZnGa5", "space_group": "Immm", "property": "plasma frequency and Fermi velocity", "method": {"name": "r²SCAN", "program": "The DFT code and BoltzTraP2 26.3.1", "known_error": "In our tests on 28 metals, its plasma frequencies missed the measured ones by 13% in the median and were mostly too high, most of all in the magnets Fe and FeSn, at 1.7 and 2.6 times the measured."}, "notes": ["BoltzTraP2 interpolated the bands from 5117 irreducible k-points. The sums over the Fermi surface are at 300 K, without spin–orbit coupling. The plasma frequency is Drude's, unscreened. All electrons are taken to have one mean free path λ, which isn't calculated. Correlations that make electrons heavier are left out."], "values": {"plasma_frequency_eV": 2.91, "rms_fermi_velocity_1e5_m_per_s": 3.53, "resistivity_times_mean_free_path_1e-16_ohm_m2": 24.0, "lowest_plasma_frequency_eV": 2.86, "highest_plasma_frequency_eV": 2.95, "resistivity_times_mean_free_path_along_best_axis_1e-16_ohm_m2": 23.1, "resistivity_times_mean_free_path_along_worst_axis_1e-16_ohm_m2": 25.5}, "structure": {"cell": {"a": 5.336, "b": 7.544, "c": 16.013}, "sites": [["La", "4g", 0, 0.2506, 0], ["La", "8l", 0, 0.2497, 0.3327], ["Zn", "2b", 0, 0.5, 0.5], ["Ga", "2c", 0.5, 0.5, 0], ["Ga", "4i", 0, 0, 0.163], ["Ga", "4j", 0.5, 0, 0.3338]], "relaxed_in": "r²SCAN", "starting_structure": "a calculated one from the Alexandria database"}, "ground_state": {"method": "r²SCAN", "program": "dft", "energy_above_hull_meV_per_atom": 56, "magnetic_order": "none"}, "notes_on_the_results": {"notes": ["The plasma frequency is 2.95 eV along b, 2.93 along c and 2.86 along a, with a root mean square of 2.91. On their own k-mesh, these sums have 0.70 states per eV and atom at the Fermi level.", "The resistivity times λ is 23.1 × 10⁻¹⁶ Ω m² along a, 23.6 along b and 25.5 along c, with a harmonic mean of 24.0."]}, "run_times": {"this_property": ["r²SCAN single point with band energies, 13 runs (12 atoms, 144 k-points): from 12 s (bands at 48 k-points) to 2.0 min (bands at 2,002 k-points) on 16 vCPUs (AMD EPYC), summing to 12 min.", "BoltzTraP2, band interpolation and Boltzmann transport, 5 runs (12 atoms, 9 bands): from 4 s (48 irreducible k-points) to 29 s (2,002 irreducible k-points) on 4 vCPUs (AMD EPYC), summing to 56 s.", "BoltzTraP2, band interpolation and Boltzmann transport (12 atoms, 9 bands, 5,117 irreducible k-points): 90 s on 32 vCPUs (AMD EPYC).", "Together these used 4.0 vCPU-hours."]}}